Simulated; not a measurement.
{"formula": "BaSbO(BO3)", "space_group": "Pnma", "property": "electronic permittivity and Born charges", "method": {"name": "HSE06 perturbation theory, with the ions held, on the structure from r²SCAN", "program": "dft", "known_error": "In our tests of HSE06 on 19 crystals without moments, the electronic permittivity was typically 2% from the measured one, and at worst 35% too low."}, "notes": ["The indices and the reflectance, at normal incidence, hold well below the gap and above the vibrations, and the polarisability is by Clausius and Mossotti's relation. A single permittivity is a mean over directions, and the single index and the reflectance follow from the mean electronic permittivity. The principal indices are listed lowest first, and the birefringence is their spread.", "Tensors have x along a and y in the plane of a and b, and a Born tensor is that of the atom at its site's listed position, with a row for each direction of the field. An element's sites are numbered in the structure's order.", "The structure's stability wasn't tested in HSE06.", "The values leave out spin–orbit coupling.", "The remaining notes are on the crystal's structure and ground state.", "The gap in r²SCAN is typically 20 to 30% too narrow, by our tests."], "structure": {"cell": {"a": 8.662, "b": 5.076, "c": 9.824}, "sites": [["Ba", "4c", 0.0063, 0.25, 0.1883], ["Sb", "4c", 0.1964, 0.25, 0.5523], ["B", "4c", 0.298, 0.25, 0.9511], ["O", "4c", 0.3036, 0.25, 0.0908], ["O", "4c", 0.4132, 0.25, 0.5802], ["O", "8d", 0.2061, 0.5101, 0.3856]], "relaxed_in": "r²SCAN", "starting_structure": "a guess, made by putting other elements into another crystal's structure, and relaxing or resizing it with learned potentials"}, "values": {"electronic_permittivity": 3.49, "refractive_index": 1.87, "principal_refractive_indices": [1.792, 1.798, 2.007], "birefringence": 0.215, "reflectance_below_the_gap": 0.092, "electronic_polarisability_Å3_per_formula_unit": 11.7, "electronic_permittivity_tensor": [[3.23, 0, 0], [0, 4.03, 0], [0, 0, 3.21]], "born_charges_e": [{"site": "Ba", "mean": 2.76, "tensor": [[2.81, 0, 0.05], [0, 2.5, 0], [0.07, 0, 2.96]]}, {"site": "Sb", "mean": 3.2, "tensor": [[2.35, 0, 0.16], [0, 4.84, 0], [0.28, 0, 2.4]]}, {"site": "B", "mean": 1.97, "tensor": [[0.86, 0, 0.12], [0, 3.35, 0], [-0.01, 0, 1.69]]}, {"site": "O1", "mean": -2.21, "tensor": [[-1.36, 0, -0.08], [0, -3.33, 0], [0.02, 0, -1.92]]}, {"site": "O2", "mean": -1.89, "tensor": [[-2.42, 0, 0.11], [0, -1.75, 0], [-0.33, 0, -1.5]]}, {"site": "O3", "mean": -1.91, "tensor": [[-1.12, 0.13, -0.04], [-0.05, -2.81, 0.07], [0.09, 0.04, -1.82]]}]}, "ground_state": {"method": "r²SCAN", "program": "dft", "energy_above_hull_meV_per_atom": 0, "magnetic_order": "none"}, "run_times": {"this_property": ["HSE06 single point (28 atoms, 8 k-points): 14 s on 16 vCPUs (AMD EPYC).", "HSE06 DFPT permittivity and Born charges with their ground state (28 atoms, 8 k-points, further k-points of its own for the field's response): 2.5 min on 16 vCPUs (Intel Xeon).", "Together these used 45 vCPU-minutes."]}}